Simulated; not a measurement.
{"formula": "C3H5NS2", "space_group": "P-1", "property": "lattice thermal conductivity", "of": {"temperature_K": 300}, "method": {"name": "the phonons' Boltzmann equation with three-phonon, four-phonon and isotope scattering, and wave-like tunnelling between branches, on forces from r²SCAN+rVV10", "program": "The DFT code, phono3py 4.13 and FourPhonon 1.3, with our own scripts for the force constants", "known_error": "In our tests near 300 K, some in PBEsol, crystals that were too anharmonic for this method or had imaginary modes came out at 0.3 to 4 times the measured value."}, "notes": ["An element's sites are numbered in the order in which the structure lists them.", "Wavevectors q are in the reciprocal axes of the conventional cell.", "The remaining notes are on the crystal's structure and ground state.", "In a crystal of molecules, the gap in r²SCAN+rVV10 was typically 35 to 45% narrower than by G₀W₀ in our tests."], "caution": "Some of these results are doubtful; see the notes after them.", "values": {"conductivity_W_per_m_K": null}, "structure": {"cell": {"a": 5.376, "b": 6.393, "c": 7.531, "alpha": 84.6, "beta": 75.59, "gamma": 71.93}, "sites": [["C", "2i", 0.0727, 0.1558, 0.2299], ["C", "2i", 0.1089, 0.4611, 0.6996], ["C", "2i", 0.3083, 0.2408, 0.125], ["H", "2i", -0.002, 0.0821, 0.1367], ["H", "2i", 0.1354, 0.0308, 0.3324], ["H", "2i", 0.3132, 0.6819, 0.5929], ["H", "2i", 0.3544, 0.2138, 0.9781], ["H", "2i", 0.4876, 0.1643, 0.1778], ["N", "2i", 0.1425, 0.6589, 0.68], ["S", "2i", 0.2043, 0.536, 0.1621], ["S", "2i", 0.3307, 0.2275, 0.6079]], "relaxed_in": "r²SCAN+rVV10", "starting_structure": "a measured one from the Crystallography Open Database"}, "ground_state": {"method": "r²SCAN+rVV10", "program": "dft", "energy_above_hull_meV_per_atom": 147, "magnetic_order": "none"}, "notes_on_the_results": {"notes": ["The conductivity isn't settled, since at 300 K the calculated widths of its phonons are on average 65.0% of their frequencies, counting none as over 100%, and we trust this perturbation theory only up to 8%. Without four-phonon scattering, whose calculated rates are unsure once they are so high, the mean width would be 10.9%. The fitted force constants give no imaginary phonon.", "Much of the heat would pass by tunnelling between modes, which this method overestimates in a crystal of weakly bound layers, chains or molecules. The solution itself came to 4.49 W/(m K), as a mean over directions. That and the figures below may be far off, and count as no values. In our tests, crystals that were too anharmonic mostly came out at 0.4 to 0.9 times their measured conductivities, but CuI at 4 times. The force constants were fitted to the forces in 142 randomly displaced supercells, with Born charges found by perturbation theory with r²SCAN.", "By direction, the solution came to 4.25 W/(m K) along a, 3.74 along b and 5.91 along c, and its principal values are 3.30, 3.77 and 6.42. The lowest lies 27° from the normal to b and c. The lowest isn't settled, since much of it is tunnelling between modes, which this method overestimates across weakly bound layers or chains. The middle principal value, 3.77, may be too high, since 100% of it is tunnelling between modes, which this method overestimates across weakly bound chains or molecules.", "The heat capacity is 1.54 MJ/(m³ K). In displacements as large as classical thermal motion's, the cubic forces are 13% of the harmonic ones. The strongest bonds set that figure, which says little of a loosely held atom. Over all the modes, most of which carry little heat, the phonons' widths are on average 65.0% of their frequencies, and would be 10.9% without four-phonon scattering. Four-phonon collisions make 73% of the scattering of those that carry the heat.", "Half of the heat is carried by phonons below 72 cm⁻¹, and nine tenths below 448, in a spectrum that reaches 3233 and whose widest gap runs from 1568 to 3019. Half is carried by free paths of over 0.27 nm, in modes that hold 4.0% of the heat capacity. Half is carried by phonons that are faster than 1.2 km/s, and half by those that live longer than 0.33 ps. These medians follow whichever modes still carry the heat, so more scattering can raise them.", "By frequency, in steps of 100 cm⁻¹ from zero, the shares of the heat are 56, 2, 20, 0, 14 and 3%, with 5% above 600. By branch, counted from the lowest at each wavevector, the first 6 carry 19, 26, 4, 2, 2 and 1%, and the other 60 together 47%.", "These are the 8 modes with the largest shares of the heat on this mesh of 315 wavevectors, each with its number of equivalent wavevectors, its frequency, speed and lifetime, and their joint share: branch 2 at q = (0, 0, 1/5), ×2, 25 cm⁻¹, 3.1 km/s, 0.33 ps, 6.4%; branch 2 at q = (1/9, 1/7, 0), ×2, 18 cm⁻¹, 2.8 km/s, 0.40 ps, 5.1%; branch 2 at q = (0, 1/7, 0), ×2, 17 cm⁻¹, 3.9 km/s, 0.14 ps, 3.4%; branch 1 at q = (0, 1/7, 0), ×2, 15 cm⁻¹, 2.4 km/s, 0.32 ps, 2.9%; branch 1 at q = (1/9, 1/7, 0), ×2, 10 cm⁻¹, 1.8 km/s, 0.45 ps, 2.2%; branch 1 at q = (1/9, 0, 1/5), ×2, 11 cm⁻¹, 1.6 km/s, 0.45 ps, 2.1%; branch 2 at q = (1/9, 0, 0), ×2, 23 cm⁻¹, 3.6 km/s, 0.10 ps, 1.8%; branch 2 at q = (1/9, 0, 1/5), ×2, 20 cm⁻¹, 2.0 km/s, 0.21 ps, 1.5%. The modes nearest Γ also stand for the longer waves that the mesh misses, so their shares, and those of the lowest frequencies, depend on the mesh. The four-phonon rates are sampled at random, so the lifetime and share of a mode that is scattered mostly that way can be far off.", "It would be 8% higher without four-phonon scattering, the same with one isotope of each element, and the same by relaxation times, which treat every collision as resisting the flow. Tunnelling between modes gives 100% of it, or 4.5 W/(m K), which is left out of the shares of the heat above. In grains of 100 nm, whose walls scatter every phonon, it is 4.49 W/(m K), or 100% as much. That includes 4.5 W/(m K) of tunnelling, which was calculated again with the walls' scattering added to the modes' widths. Of the heat in those grains, tunnelling aside, half is carried below 72 cm⁻¹ and nine tenths below 448, and the lowest three branches carry 48%. Tunnelling isn't calculated again for the mean values without four-phonon scattering and with one isotope of each element, but is held at 4.5 W/(m K).", "By the fitted force constants, the lowest optical mode at Γ is 57 cm⁻¹, with 50% of its kinetic energy on S (42% on S1), 20% on H, 18% on N and 12% on C; and the lowest mode of the waves that double the cell, at q = (1/2, 0, 1/2), is 25 cm⁻¹, with 71% of its kinetic energy on S (57% on S1 and 14% on S2), 16% on C (14% on C1) and 12% on H. Under 40 cm⁻¹ the fit can be off by tens of cm⁻¹, and can hide a weak instability. A mode can be low because its atoms are heavy, so these shares needn't show which atom is held most loosely.", "At 300 K its phonons are strongly damped. Heat then also shifts their frequencies, which is left out, and can change the value by a third or more. The widths and the four-phonon share may be too high, and the conductivity too low, since the crystal has stiff bonds, with phonons up to 3233 cm⁻¹, and where such bonds swing, as in a molecular ion, this method can overstate four-phonon scattering. Hydrogen's zero-point motion is large, and its effect on the force constants is left out. In our test, r²SCAN gave LiH 1.5 times its measured conductivity, and NaH 3 times a pressed pellet's.", "In its harmonic spectrum, by frozen waves, a mode at Γ or on the zone's boundary is too soft, beside the calculation's noise, to be sure of its frequency or that it's real."]}, "run_times": {"this_property": ["Drawing of randomly displaced supercells: 4 s on 4 vCPUs (AMD EPYC).", "r²SCAN+rVV10 single point, 146 runs: from 4 s (88 atoms, 4 k-points) to 22 s (110 atoms, 2×2×2 k-mesh) on 16 vCPUs, summing to 23 min.", "r²SCAN DFPT permittivity and Born charges with their ground state (22 atoms, 48 k-points, further k-points of its own for the field's response): 10 s on 16 vCPUs (Intel Xeon).", "phono3py and FourPhonon, phonon Boltzmann transport with three-phonon scattering and randomly sampled four-phonon processes, after a fit of force constants to given forces (22 atoms, 315 three-phonon q-points): 19 min on 16 vCPUs (AMD EPYC).", "Together these used 11 vCPU-hours."]}}